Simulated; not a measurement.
{"formula": "CaPdF4", "space_group": "I-4m2", "property": "orbital make-up of the electronic states", "method": {"name": "r²SCAN, with Löwdin's projections of the states", "program": "our DFT code", "known_error": "In our tests on 61 crystals, our DFT code and VASP agreed within 0.05 eV on a centre and 1 point on a share nine times in ten, but another choice of orbitals often changes a share by 10 to 60% of itself, and typically moves a centre by 0.1 eV, or by 0.3 for an early metal's d and 0.7 for a metal's p."}, "notes": ["Our DFT code projects the states on free atoms' orbitals, made orthogonal by Löwdin's method, and our own script averages over energy, so counts and shares are approximate.", "A shell's centre is the mean energy of the middle 80% of its filled states, over all its element's atoms, and its marks are the means around their 10% and 90% points. Its count includes its share of the bonds, so a formally empty shell has one too.", "What a shell has below the lowest energy that is counted, as in the 2s bands of N, O and F, is left out, so its count can be short.", "Energies are from the valence-band top, and states are counted down to −12 eV. A shell may have gaps between its marks, so its centre is a mean and needn't be a level. Weight in a distant band can pull a mark far out, and the centre too.", "The shares of the highest filled and the lowest empty state are means over any states that are degenerate with them. Those within 0.3 eV can differ, since a flatter band nearby can outweigh that state.", "The rest of the states lies in shells that aren't named, such as most elements' outer s, or in no orbital, as between the atoms. Most metals' empty p shells aren't projected on, so their neighbours' counts and shares take in part of that weight.", "The empty d shell of Ca is projected on for the shares, and not for the counts.", "The d shell of Ca is wide enough to take in part of the neighbours' states, so its weight in the filled states can be too high.", "The remaining notes are on the crystal's structure and ground state.", "In our tests on compounds of Rh, Ir, Pd, Pt or Au with oxygen or a halogen, the gap in r²SCAN was typically 30 to 50% narrower than HSE06's, which may itself be too wide."], "caution": "The crystal's structure or ground state is in some doubt; see the notes after the results.", "values": {"filled_shells": {"Pd 4d": {"electrons_per_atom": 8.4, "centre_eV": -1.37, "lower_mark_eV": -5.4, "upper_mark_eV": -0.2}, "F 2p": {"electrons_per_atom": 5.7, "centre_eV": -3.97, "lower_mark_eV": -5.5, "upper_mark_eV": -2.0}}, "shares_within_0.3_eV_of_the_valence_band_top_percent": {"Pd 4d": 77, "F 2p": 15, "Ca 3d": 1, "the rest": 7}, "shares_within_0.3_eV_of_the_conduction_band_bottom_percent": {"Pd 4d": 62, "F 2p": 33, "Ca 3d": 1, "the rest": 5}, "shares_of_the_highest_filled_state_percent": {"Pd 4d": 76, "F 2p": 18, "Ca 3d": 1, "the rest": 5}, "shares_of_the_lowest_empty_state_percent": {"Pd 4d": 63, "F 2p": 30, "Ca 3d": 1, "the rest": 6}}, "structure": {"cell": {"a": 5.649, "c": 5.467}, "sites": [["Ca", "2a", 0, 0, 0], ["Pd", "2c", 0, 0.5, 0.25], ["F", "8h", 0.2457, 0.7457, 0.25]], "relaxed_in": "r²SCAN", "starting_structure": "a calculated one from the Alexandria database"}, "ground_state": {"method": "r²SCAN", "program": "our DFT code", "energy_above_hull_meV_per_atom": 131, "magnetic_order": "none"}, "notes_on_the_results": {"notes": ["The remaining notes are on the crystal's structure and ground state.", "Another structure of this formula, one from the Materials Project in space group I4/mcm, lies 123 meV per atom below the crystal."]}, "run_times": {"this_property": ["Our DFT code, r²SCAN single point with density of states, 2 runs (6 atoms, 7×7×7 k-mesh, 14×14×14 k-mesh for the density of states): 20 to 49 s each on 4 vCPUs.", "Of these, the runs added for the analysis of the shells (methods run: r²SCAN) used 80 vCPU-seconds.", "Of these, the runs added for the analysis of the band edges (methods run: r²SCAN) used 3.3 vCPU-minutes.", "A calculation may also rest on runs that weren't added for it."]}}